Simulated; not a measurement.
{"formula": "SrCaIrAl", "space_group": "R3m", "property": "Mössbauer parameters", "of": {"nucleus": "193Ir"}, "method": {"name": "r²SCAN+rVV10", "program": "dft", "known_error": "These runs use's own PAW data, which differ from the ground state's."}, "notes": ["Spin–orbit coupling is left out, which can move the gradients at and beside Ir. In our tests it moved some heavy elements' by next to nothing, and Bi's in Bi₂Se₃ by over half."], "structure": {"cell": {"a": 4.232, "c": 23.474}, "sites": [["Sr", "3a", 0, 0, 0], ["Ca", "3a", 0, 0, 0.1754], ["Ir", "3a", 0, 0, 0.4259], ["Al", "3a", 0, 0, 0.7601]], "relaxed_in": "r²SCAN+rVV10", "starting_structure": "a calculated one from the Alexandria database"}, "values": {"sites": {"Ir": {"isomer_shift_mm_per_s": 1.76, "quadrupole_splitting_mm_per_s": 1.0, "Vzz_1e21_V_per_m2": 6.5, "asymmetry": 0, "Vzz_axis": "along c"}}}, "ground_state": {"method": "r²SCAN+rVV10", "program": "dft", "energy_above_hull_meV_per_atom": 69, "magnetic_order": "none"}, "notes_on_the_results": {"notes": ["The parameters are for atoms at rest. Velocities are for the γ ray of 73 keV. The splitting has the sign of eQVzz, for the ground level's tabulated quadrupole moment Q of +751 mb (Stone, IAEA, INDC(NDS)-0833, 2021).", "By Löwdin's projections in the DFT code, Ir's d orbitals hold 8.33 electrons, and dxy + dx²−y² − (dxz + dyz)/2 − dz² is −0.12, with z along the axis of Vzz. These counts move charge from anions to cations, so they compare only between sites with like neighbours, and to about 0.03 electron. A positive imbalance makes Vzz more positive, but uneven p orbitals, which aren't counted, often outweigh it.", "The isomer shift is against Ir metal, from the density at the nucleus by a straight line that is fitted to the measured shifts of 7 sites. So few sites make the known error itself unsure, and five of them are complex ions, which we calculated in salts of our own choice."]}, "run_times": {"this_property": ["r²SCAN+rVV10 single point with electric field gradients (4 atoms, 8,788 k-points): 5.3 min on 4 vCPUs (Intel Xeon).", "r²SCAN+rVV10 single point with electric field gradients on a coarser k-mesh as a check (4 atoms, 4,000 k-points): 73 s on 4 vCPUs (Intel Xeon).", "r²SCAN+rVV10 single point (4 atoms, 2,048 k-points): 62 s on 4 vCPUs (Intel Xeon).", "Together these used 30 vCPU-minutes."]}}